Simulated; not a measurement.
{"formula": "Pb9As4S15", "space_group": "R3m", "property": "orbital make-up of the electronic states", "method": {"name": "r²SCAN+rVV10, with Löwdin's projections of the states", "program": "our DFT code", "known_error": "In our tests on 61 crystals, our DFT code and VASP agreed within 0.05 eV on a centre and 1 point on a share nine times in ten, but another choice of orbitals often changes a share by 10 to 60% of itself, and typically moves a centre by 0.1 eV, or by 0.3 for an early metal's d and 0.7 for a metal's p."}, "notes": ["Our DFT code projects the states on free atoms' orbitals, made orthogonal by Löwdin's method, and our own script averages over energy, so counts and shares are approximate.", "A shell's centre is the mean energy of the middle 80% of its filled states, over all its element's atoms, and its marks are the means around their 10% and 90% points. Its count includes its share of the bonds, so a formally empty shell has one too.", "Energies are from the valence-band top, and states are counted down to −17 eV. A shell may have gaps between its marks, so its centre is a mean and needn't be a level. Weight in a distant band can pull a mark far out, and the centre too.", "The shares of the highest filled and the lowest empty state are means over any states that are degenerate with them. Those within 0.3 eV can differ, since a flatter band nearby can outweigh that state.", "The rest of the states lies in shells that aren't named, such as most elements' outer s, or in no orbital, as between the atoms.", "These states are calculated without spin–orbit coupling, which would split Pb 6p.", "The remaining notes are on the crystal's structure and ground state.", "Without spin–orbit coupling, the gap in r²SCAN+rVV10 of a compound of Pb, Bi or Po can be far wider than the real one, as it is in PbTe and Bi₂Te₃.", "With spin–orbit coupling a gap in r²SCAN+rVV10 is usually too narrow, so it needn't be nearer the real one than the gap without."], "caution": "The crystal's structure or ground state is in some doubt; see the notes after the results.", "structure": {"cell": {"a": 17.784, "c": 7.796}, "sites": [["Pb", "9b", 0.0866, 0.9134, 0], ["Pb", "18c", 0.1083, 0.4228, 0.1564], ["As", "3a", 0, 0, 0.5485], ["As", "9b", 0.1887, 0.8113, 0.7117], ["S", "9b", 0.1487, 0.8513, 0.2618], ["S", "9b", 0.2487, 0.7513, 0.8768], ["S", "9b", 0.2687, 0.7313, 0.3542], ["S", "18c", 0.0326, 0.42, 0.5]], "relaxed_in": "r²SCAN+rVV10", "starting_structure": "a measured one from the Crystallography Open Database"}, "values": {"filled_shells": {"Pb 6s": {"electrons_per_atom": 1.9, "centre_eV": -6.84, "lower_mark_eV": -9.3, "upper_mark_eV": -1.3}, "Pb 6p": {"electrons_per_atom": 1.5, "centre_eV": null, "lower_mark_eV": null, "upper_mark_eV": -1.2}, "As 4s": {"electrons_per_atom": 1.8, "centre_eV": -10.49, "lower_mark_eV": -14.8, "upper_mark_eV": -2.5}, "As 4p": {"electrons_per_atom": 2.8, "centre_eV": null, "lower_mark_eV": null, "upper_mark_eV": -1.4}, "S 3p": {"electrons_per_atom": 4.6, "centre_eV": -2.37, "lower_mark_eV": -5.9, "upper_mark_eV": -0.6}}, "shares_within_0.3_eV_of_the_valence_band_top_percent": {"S 3p": 73, "Pb 6s": 13, "Pb 6p": 4, "As 4p": 4, "As 4s": 3, "the rest": 2}, "shares_within_0.3_eV_of_the_conduction_band_bottom_percent": {"Pb 6p": 38, "S 3p": 23, "As 4p": 20, "As 4s": 4, "Pb 6s": 1, "the rest": 14}, "shares_of_the_highest_filled_state_percent": {"S 3p": 76, "Pb 6s": 10, "As 4s": 6, "As 4p": 4, "Pb 6p": 2, "the rest": 2}, "shares_of_the_lowest_empty_state_percent": {"Pb 6p": 34, "S 3p": 27, "As 4p": 16, "As 4s": 7, "Pb 6s": 2, "the rest": 15}}, "ground_state": {"method": "r²SCAN+rVV10", "program": "our DFT code", "energy_above_hull_meV_per_atom": 3, "magnetic_order": "none"}, "notes_on_the_results": {"notes": ["Part of Pb 6p lies far down, among the s bands, which pull its lower mark down to −12.6 eV, and can pull its centre too, which comes out at −3.97 eV, so neither is given as a value.", "Part of As 4p lies far down, among the s bands, which pull its lower mark down to −12.4 eV, and can pull its centre too, which comes out at −4.59 eV, so neither is given as a value.", "The remaining notes are on the crystal's structure and ground state.", "The ground state's band edges weren't searched for again with spin–orbit coupling, so its gap with that may be too wide."]}, "run_times": {"this_property": ["Our DFT code, r²SCAN+rVV10 single point with density of states (28 atoms, 4×4×4 k-mesh, 8×8×8 k-mesh for the density of states): 2.3 min on 16 vCPUs (AMD EPYC)."]}}